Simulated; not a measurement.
{"formula": "C18H26N2O10P2", "space_group": "P-1", "property": "refractive index and optical absorption", "method": {"name": "r²SCAN+rVV10 by independent particles, moved to HSE06's gap, without excitons, local fields, phonons or spin–orbit coupling", "program": "dft", "known_error": "In our tests on three crystals of molecules or rare-gas atoms the refractive index was 6 to 9% too high, partly because their relaxed cells are denser than the measured ones."}, "notes": ["Local fields, which are strong in a molecule or a molecular ion, would lower the index most along its bonds, and can halve the birefringence, though they hardly changed a carbonate's.", "The onsets rest on HSE06's gap, which is too narrow in such crystals, and leave out excitons, which lower a real edge and so take back much of that error, or reverse it. In our two tests, that gap lay 0.3 and 0.4 eV above the measured edge of absorption.", "Coordinates of k are in the reciprocal axes of the conventional cell.", "The remaining notes are on the crystal's structure and ground state.", "In a crystal of molecules, the gap in r²SCAN+rVV10 was typically 35 to 45% narrower than by G₀W₀ in our tests."], "structure": {"cell": {"a": 7.482, "b": 8.622, "c": 8.642, "alpha": 72.52, "beta": 74.46, "gamma": 88.53}, "sites": [["C", "2i", -0.0115, 0.4756, 0.2655], ["C", "2i", 0.0077, 0.3107, 0.3041], ["C", "2i", 0.0974, 0.9736, 0.5067], ["C", "2i", 0.1087, 0.7933, 0.5474], ["C", "2i", 0.2368, 0.7239, 0.4412], ["C", "2i", 0.2508, 0.5574, 0.4852], ["C", "2i", 0.3021, 0.7849, 0.9112], ["C", "2i", 0.39, 0.6512, 0.842], ["C", "2i", 0.4005, 0.9522, 0.8202], ["H", "2i", 0.0708, 0.5618, 0.1513], ["H", "2i", 0.0732, 0.9672, 0.125], ["H", "2i", 0.1109, 0.2639, 0.2176], ["H", "2i", 0.1463, 0.3362, 0.672], ["H", "2i", 0.1276, 0.0124, 0.6072], ["H", "2i", 0.1564, 0.7843, 0.9084], ["H", "2i", 0.202, 0.0344, 0.3896], ["H", "2i", 0.3003, 0.7499, 0.0442], ["H", "2i", 0.3292, 0.7977, 0.3241], ["H", "2i", 0.3485, 0.4964, 0.4085], ["H", "2i", 0.3579, 0.4127, 0.8924], ["H", "2i", 0.4239, 0.9822, 0.6836], ["H", "2i", 0.4636, 0.0468, 0.1559], ["P", "2i", 0.2713, 0.1119, 0.8863], ["O", "2i", 0.1098, 0.1458, 0.806], ["O", "2i", 0.1891, 0.0424, 0.0853], ["O", "2i", 0.3093, 0.5069, 0.9384], ["O", "2i", 0.4021, 0.2567, 0.8468], ["O", "2i", 0.4836, 0.3264, 0.2865], ["N", "2i", 0.1382, 0.4627, 0.63]], "relaxed_in": "r²SCAN+rVV10", "starting_structure": "a measured one from the Crystallography Open Database"}, "values": {"refractive_index_at_long_wavelengths": 1.65, "electronic_permittivity": 2.74, "refractive_index_at_589_nm": 1.68, "refractive_index_at_589_nm_by_polarisation": {"at 34° from a": 1.53, "at 50° from c": 1.74, "nearly perpendicular to the ac plane": 1.76}, "birefringence_at_long_wavelengths": 0.214, "birefringence_at_589_nm": 0.233, "abbe_number": 40, "onset_of_direct_absorption_at_1_per_μm_eV": 5.18, "onset_above_band_gap_eV": 0.52, "onset_of_direct_absorption_at_10_per_μm_eV": 5.53, "direct_absorption_at_589_nm_per_μm": 0, "efficiency_of_an_ideal_solar_cell_0.5_μm_thick_by_direct_absorption_percent": 0.0}, "ground_state": {"method": "r²SCAN+rVV10", "program": "dft", "energy_above_hull_meV_per_atom": 146, "magnetic_order": "none"}, "notes_on_the_results": {"notes": ["Every transition is moved up by 1.22 eV, which makes the least direct gap 4.69 eV, as in HSE06. The band gap in HSE06 is 4.66 eV, and without phonons nothing is absorbed between the two.", "The transition across r²SCAN+rVV10's least direct gap, at the zone-boundary point k = (0, 0.5, 0), is forbidden or nearly so: its Kane energy 2|p|²/m is under 0.01 eV. The first transition at that point whose mean Kane energy is 1 eV or more lies 1.29 eV higher.", "Direct absorption that is under 1 per μm, but can still matter in a thick piece, begins at the least direct gap of 4.69 eV.", "Some polarisation reaches 1 per μm at 5.13 eV, and at 5.69 eV all of them do, a spread of 0.56 eV. The first polarisation lies at 46° from c and the last at 26° from a, 81° apart. In between, the strongest absorption falls back to 1.3 per μm, at 5.24 eV.", "Up to 12 eV, the mean ε₂, smoothed by 0.1 eV, has 5 peaks, of which the lowest in energy and the most prominent are 2.0 at 5.9 eV, 2.7 at 6.4 eV, 1.9 at 6.9 eV and 1.5 at 9.6 eV."]}, "run_times": {"this_property": ["HSE06 single point with band energies (58 atoms, 12 k-points, bands at 6 k-points): 35 s on 16 vCPUs (Intel Xeon).", "r²SCAN+rVV10 single point with independent-particle optics (58 atoms, 36 k-points, 220 bands, k·p interpolation between the k-points): 47 s on 16 vCPUs (Intel Xeon).", "r²SCAN+rVV10 single point with independent-particle optics (58 atoms, 36 k-points, 1 k-point for the optics, 79 empty bands): 51 s on 16 vCPUs (Intel Xeon).", "Together these used 35 vCPU-minutes."]}}